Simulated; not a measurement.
{"series": "A free film of a compound in the phase polar orthorhombic (Pca2₁) with (100) faces, 6 layers of cations thick, in a 1×2 cell, at its crystal's own lattice, bare, doped with 1 × (1 Ce for the host's cation) in the cell", "what_changes": "the compound", "about": "These values are gathered from the members' own records, and the series may have further members that aren't given here. A pair of members is compared in the methods that have both. The methods disagree on it if two put it in opposite orders, each by more than any stated margin, and it's otherwise too close to tell if one is within that margin. Signs are counted likewise. A percentage is null where the mean size is within the margin. Agreement between methods doesn't show that they're right.", "quantities": [{"quantity": "the segregation energy from the middle to the top layer, in eV for each atom of the first-named dopant", "methods_and_checks": ["Single points, in VASP unless another code is named, on r²SCAN+rVV10 structures that the learned potential PET-MAD searched, at 0 K with static nuclei. One-shot HSE06 is HSE06's energy and levels on r²SCAN+rVV10's orbitals, without self-consistency. Each member is in the lowest form that was found to keep its phase and its dopants' depth, and their sites in those needn't be alike. r²SCAN+rVV10's segregation energies, against 4 estimated from annealed surfaces (Y in ZrO2 and Al2O3, Ca in MgO and Mg in Al2O3): 143% off on average (our mark is 50%), and 3 are too large in size; 4 of 4 have the right sign. This missed our marks. Their trends across dopants, and the solution energies, are unchecked. A search with twice the effort, from another seed, found a lower form, by over 0.05 eV a cell, in 3 of 35 of the dopants' depths that keep their phase. The largest gain was 1.05 eV a cell, or 70% of their mean solution energy."], "members": [{"member": "HfO2", "note": "Its record lists doubts.", "r²SCAN+rVV10": -1.009, "r²SCAN": -1.005, "PBEsol": -0.998, "LDA": -1.068, "one-shot HSE06": -0.983}, {"member": "ZrO2", "note": "Its record lists doubts.", "r²SCAN+rVV10": -0.704, "r²SCAN": -0.714, "PBEsol": -0.802, "LDA": -0.88, "one-shot HSE06": -0.783}, {"member": "Hf0.5Zr0.5O2", "note": "Its record lists doubts.", "r²SCAN+rVV10": -0.889, "r²SCAN": -0.885, "PBEsol": -0.924, "LDA": -0.981, "one-shot HSE06": -0.891}], "agreement": {"margin": 0.03, "all methods": {"on_each_member's_sign": {"agree": 3, "disagree": 0}, "on_each_pair's_order": {"agree": 3, "disagree": 0}}, "r²SCAN against r²SCAN+rVV10": {"on_each_member's_sign": {"agree": 3, "disagree": 0}, "on_each_pair's_order": {"agree": 3, "disagree": 0}, "mean_difference": -0.000667, "mean_absolute_difference_as_percent_of_the_mean_size": 0.7, "mean_absolute_difference_in_changes_between_members_as_percent_of_their_mean_size": 4.6}, "PBEsol against r²SCAN+rVV10": {"on_each_member's_sign": {"agree": 3, "disagree": 0}, "on_each_pair's_order": {"agree": 3, "disagree": 0}, "mean_difference": -0.0407, "mean_absolute_difference_as_percent_of_the_mean_size": 5.5, "mean_absolute_difference_in_changes_between_members_as_percent_of_their_mean_size": 35.7}, "LDA against r²SCAN+rVV10": {"on_each_member's_sign": {"agree": 3, "disagree": 0}, "on_each_pair's_order": {"agree": 3, "disagree": 0}, "mean_difference": -0.109, "mean_absolute_difference_as_percent_of_the_mean_size": 12.6, "mean_absolute_difference_in_changes_between_members_as_percent_of_their_mean_size": 38.4}, "one-shot HSE06 against r²SCAN+rVV10": {"on_each_member's_sign": {"agree": 3, "disagree": 0}, "on_each_pair's_order": {"agree": 3, "disagree": 0}, "mean_difference": -0.0183, "mean_absolute_difference_as_percent_of_the_mean_size": 4.1, "mean_absolute_difference_in_changes_between_members_as_percent_of_their_mean_size": 34.4}}}, {"quantity": "the segregation energy from the middle to the second layer, in eV for each atom of the first-named dopant", "methods_and_checks": ["Single points, in VASP unless another code is named, on r²SCAN+rVV10 structures that the learned potential PET-MAD searched, at 0 K with static nuclei. One-shot HSE06 is HSE06's energy and levels on r²SCAN+rVV10's orbitals, without self-consistency. Each member is in the lowest form that was found to keep its phase and its dopants' depth, and their sites in those needn't be alike. r²SCAN+rVV10's segregation energies, against 4 estimated from annealed surfaces (Y in ZrO2 and Al2O3, Ca in MgO and Mg in Al2O3): 143% off on average (our mark is 50%), and 3 are too large in size; 4 of 4 have the right sign. This missed our marks. Their trends across dopants, and the solution energies, are unchecked. A search with twice the effort, from another seed, found a lower form, by over 0.05 eV a cell, in 3 of 35 of the dopants' depths that keep their phase. The largest gain was 1.05 eV a cell, or 70% of their mean solution energy."], "members": [{"member": "HfO2", "note": "Its record lists doubts.", "r²SCAN+rVV10": -0.115, "r²SCAN": -0.101, "PBEsol": -0.107, "LDA": -0.123, "one-shot HSE06": -0.079}, {"member": "ZrO2", "note": "Its record lists doubts.", "r²SCAN+rVV10": -0.063, "r²SCAN": -0.06, "PBEsol": -0.06, "LDA": -0.059, "one-shot HSE06": -0.05}, {"member": "Hf0.5Zr0.5O2", "note": "Its record lists doubts.", "r²SCAN+rVV10": -0.072, "r²SCAN": -0.065, "PBEsol": -0.071, "LDA": -0.068, "one-shot HSE06": -0.054}], "agreement": {"margin": 0.03, "all methods": {"on_each_member's_sign": {"agree": 3, "disagree": 0}, "on_each_pair's_order": {"agree": 0, "disagree": 0, "too_close_to_tell": 3}}, "r²SCAN against r²SCAN+rVV10": {"on_each_member's_sign": {"agree": 3, "disagree": 0}, "on_each_pair's_order": {"agree": 2, "disagree": 0, "too_close_to_tell": 1}, "mean_difference": 0.008, "mean_absolute_difference_as_percent_of_the_mean_size": 9.6, "mean_absolute_difference_in_changes_between_members_as_percent_of_their_mean_size": 21.2}, "PBEsol against r²SCAN+rVV10": {"on_each_member's_sign": {"agree": 3, "disagree": 0}, "on_each_pair's_order": {"agree": 2, "disagree": 0, "too_close_to_tell": 1}, "mean_difference": 0.004, "mean_absolute_difference_as_percent_of_the_mean_size": 4.8, "mean_absolute_difference_in_changes_between_members_as_percent_of_their_mean_size": 13.5}, "LDA against r²SCAN+rVV10": {"on_each_member's_sign": {"agree": 3, "disagree": 0}, "on_each_pair's_order": {"agree": 2, "disagree": 0, "too_close_to_tell": 1}, "mean_difference": 0.0, "mean_absolute_difference_as_percent_of_the_mean_size": 6.4, "mean_absolute_difference_in_changes_between_members_as_percent_of_their_mean_size": 23.1}, "one-shot HSE06 against r²SCAN+rVV10": {"on_each_member's_sign": {"agree": 3, "disagree": 0}, "on_each_pair's_order": {"agree": 0, "disagree": 0, "too_close_to_tell": 3}, "mean_difference": 0.0223, "mean_absolute_difference_as_percent_of_the_mean_size": 26.8, "mean_absolute_difference_in_changes_between_members_as_percent_of_their_mean_size": 44.2}}}, {"quantity": "the segregation energy from the second to the top layer, in eV for each atom of the first-named dopant", "methods_and_checks": ["Single points, in VASP unless another code is named, on r²SCAN+rVV10 structures that the learned potential PET-MAD searched, at 0 K with static nuclei. One-shot HSE06 is HSE06's energy and levels on r²SCAN+rVV10's orbitals, without self-consistency. Each member is in the lowest form that was found to keep its phase and its dopants' depth, and their sites in those needn't be alike. r²SCAN+rVV10's segregation energies, against 4 estimated from annealed surfaces (Y in ZrO2 and Al2O3, Ca in MgO and Mg in Al2O3): 143% off on average (our mark is 50%), and 3 are too large in size; 4 of 4 have the right sign. This missed our marks. Their trends across dopants, and the solution energies, are unchecked. A search with twice the effort, from another seed, found a lower form, by over 0.05 eV a cell, in 3 of 35 of the dopants' depths that keep their phase. The largest gain was 1.05 eV a cell, or 70% of their mean solution energy."], "members": [{"member": "HfO2", "note": "Its record lists doubts.", "r²SCAN+rVV10": -0.894, "r²SCAN": -0.903, "PBEsol": -0.891, "LDA": -0.945, "one-shot HSE06": -0.904}, {"member": "ZrO2", "note": "Its record lists doubts.", "r²SCAN+rVV10": -0.641, "r²SCAN": -0.654, "PBEsol": -0.741, "LDA": -0.822, "one-shot HSE06": -0.732}, {"member": "Hf0.5Zr0.5O2", "note": "Its record lists doubts.", "r²SCAN+rVV10": -0.817, "r²SCAN": -0.82, "PBEsol": -0.853, "LDA": -0.913, "one-shot HSE06": -0.837}], "agreement": {"margin": 0.03, "all methods": {"on_each_member's_sign": {"agree": 3, "disagree": 0}, "on_each_pair's_order": {"agree": 3, "disagree": 0}}, "r²SCAN against r²SCAN+rVV10": {"on_each_member's_sign": {"agree": 3, "disagree": 0}, "on_each_pair's_order": {"agree": 3, "disagree": 0}, "mean_difference": -0.00833, "mean_absolute_difference_as_percent_of_the_mean_size": 1.1, "mean_absolute_difference_in_changes_between_members_as_percent_of_their_mean_size": 4.0}, "PBEsol against r²SCAN+rVV10": {"on_each_member's_sign": {"agree": 3, "disagree": 0}, "on_each_pair's_order": {"agree": 3, "disagree": 0}, "mean_difference": -0.0443, "mean_absolute_difference_as_percent_of_the_mean_size": 5.9, "mean_absolute_difference_in_changes_between_members_as_percent_of_their_mean_size": 40.7}, "LDA against r²SCAN+rVV10": {"on_each_member's_sign": {"agree": 3, "disagree": 0}, "on_each_pair's_order": {"agree": 3, "disagree": 0}, "mean_difference": -0.109, "mean_absolute_difference_as_percent_of_the_mean_size": 13.9, "mean_absolute_difference_in_changes_between_members_as_percent_of_their_mean_size": 51.4}, "one-shot HSE06 against r²SCAN+rVV10": {"on_each_member's_sign": {"agree": 3, "disagree": 0}, "on_each_pair's_order": {"agree": 3, "disagree": 0}, "mean_difference": -0.0403, "mean_absolute_difference_as_percent_of_the_mean_size": 5.1, "mean_absolute_difference_in_changes_between_members_as_percent_of_their_mean_size": 32.0}}}, {"quantity": "the solution energy in the middle, against the dopants' and the host's own compounds, in eV for each atom of the first-named dopant", "methods_and_checks": ["Single points, in VASP unless another code is named, on r²SCAN+rVV10 structures that the learned potential PET-MAD searched, at 0 K with static nuclei. One-shot HSE06 is HSE06's energy and levels on r²SCAN+rVV10's orbitals, without self-consistency. Each member is in the lowest form that was found to keep its phase and its dopants' depth, and their sites in those needn't be alike. r²SCAN+rVV10's segregation energies, against 4 estimated from annealed surfaces (Y in ZrO2 and Al2O3, Ca in MgO and Mg in Al2O3): 143% off on average (our mark is 50%), and 3 are too large in size; 4 of 4 have the right sign. This missed our marks. Their trends across dopants, and the solution energies, are unchecked. A search with twice the effort, from another seed, found a lower form, by over 0.05 eV a cell, in 3 of 35 of the dopants' depths that keep their phase. The largest gain was 1.05 eV a cell, or 70% of their mean solution energy."], "members": [{"member": "HfO2", "note": "Its record lists doubts.", "r²SCAN+rVV10": 0.68, "r²SCAN": 0.681, "PBEsol": 0.626, "LDA": 0.581, "one-shot HSE06": 0.565}, {"member": "ZrO2", "note": "Its record lists doubts.", "r²SCAN+rVV10": 0.584, "r²SCAN": 0.585, "PBEsol": 0.521, "LDA": 0.488, "one-shot HSE06": 0.463}, {"member": "Hf0.5Zr0.5O2", "note": "Its record lists doubts.", "r²SCAN+rVV10": 0.623, "r²SCAN": 0.624, "PBEsol": 0.563, "LDA": 0.525, "one-shot HSE06": 0.501}], "agreement": {"margin": 0.03, "all methods": {"on_each_member's_sign": {"agree": 3, "disagree": 0}, "on_each_pair's_order": {"agree": 3, "disagree": 0}}, "r²SCAN against r²SCAN+rVV10": {"on_each_member's_sign": {"agree": 3, "disagree": 0}, "on_each_pair's_order": {"agree": 3, "disagree": 0}, "mean_difference": 0.001, "mean_absolute_difference_as_percent_of_the_mean_size": 0.2, "mean_absolute_difference_in_changes_between_members_as_percent_of_their_mean_size": 0.0}, "PBEsol against r²SCAN+rVV10": {"on_each_member's_sign": {"agree": 3, "disagree": 0}, "on_each_pair's_order": {"agree": 3, "disagree": 0}, "mean_difference": -0.059, "mean_absolute_difference_as_percent_of_the_mean_size": 9.4, "mean_absolute_difference_in_changes_between_members_as_percent_of_their_mean_size": 9.4}, "LDA against r²SCAN+rVV10": {"on_each_member's_sign": {"agree": 3, "disagree": 0}, "on_each_pair's_order": {"agree": 3, "disagree": 0}, "mean_difference": -0.0977, "mean_absolute_difference_as_percent_of_the_mean_size": 15.5, "mean_absolute_difference_in_changes_between_members_as_percent_of_their_mean_size": 3.1}, "one-shot HSE06 against r²SCAN+rVV10": {"on_each_member's_sign": {"agree": 3, "disagree": 0}, "on_each_pair's_order": {"agree": 3, "disagree": 0}, "mean_difference": -0.119, "mean_absolute_difference_as_percent_of_the_mean_size": 19.0, "mean_absolute_difference_in_changes_between_members_as_percent_of_their_mean_size": 7.3}}}, {"quantity": "the solution energy in the top layer, against the dopants' and the host's own compounds, in eV for each atom of the first-named dopant", "methods_and_checks": ["Single points, in VASP unless another code is named, on r²SCAN+rVV10 structures that the learned potential PET-MAD searched, at 0 K with static nuclei. One-shot HSE06 is HSE06's energy and levels on r²SCAN+rVV10's orbitals, without self-consistency. Each member is in the lowest form that was found to keep its phase and its dopants' depth, and their sites in those needn't be alike. r²SCAN+rVV10's segregation energies, against 4 estimated from annealed surfaces (Y in ZrO2 and Al2O3, Ca in MgO and Mg in Al2O3): 143% off on average (our mark is 50%), and 3 are too large in size; 4 of 4 have the right sign. This missed our marks. Their trends across dopants, and the solution energies, are unchecked. A search with twice the effort, from another seed, found a lower form, by over 0.05 eV a cell, in 3 of 35 of the dopants' depths that keep their phase. The largest gain was 1.05 eV a cell, or 70% of their mean solution energy."], "members": [{"member": "HfO2", "note": "Its record lists doubts.", "r²SCAN+rVV10": -0.329, "r²SCAN": -0.324, "PBEsol": -0.372, "LDA": -0.487, "one-shot HSE06": -0.418}, {"member": "ZrO2", "note": "Its record lists doubts.", "r²SCAN+rVV10": -0.12, "r²SCAN": -0.129, "PBEsol": -0.28, "LDA": -0.392, "one-shot HSE06": -0.319}, {"member": "Hf0.5Zr0.5O2", "note": "Its record lists doubts.", "r²SCAN+rVV10": -0.267, "r²SCAN": -0.261, "PBEsol": -0.36, "LDA": -0.456, "one-shot HSE06": -0.39}], "agreement": {"margin": 0.03, "all methods": {"on_each_member's_sign": {"agree": 3, "disagree": 0}, "on_each_pair's_order": {"agree": 2, "disagree": 0, "too_close_to_tell": 1}}, "r²SCAN against r²SCAN+rVV10": {"on_each_member's_sign": {"agree": 3, "disagree": 0}, "on_each_pair's_order": {"agree": 3, "disagree": 0}, "mean_difference": 0.000667, "mean_absolute_difference_as_percent_of_the_mean_size": 2.8, "mean_absolute_difference_in_changes_between_members_as_percent_of_their_mean_size": 7.2}, "PBEsol against r²SCAN+rVV10": {"on_each_member's_sign": {"agree": 3, "disagree": 0}, "on_each_pair's_order": {"agree": 2, "disagree": 0, "too_close_to_tell": 1}, "mean_difference": -0.0987, "mean_absolute_difference_as_percent_of_the_mean_size": 41.3, "mean_absolute_difference_in_changes_between_members_as_percent_of_their_mean_size": 56.0}, "LDA against r²SCAN+rVV10": {"on_each_member's_sign": {"agree": 3, "disagree": 0}, "on_each_pair's_order": {"agree": 3, "disagree": 0}, "mean_difference": -0.206, "mean_absolute_difference_as_percent_of_the_mean_size": 86.5, "mean_absolute_difference_in_changes_between_members_as_percent_of_their_mean_size": 54.5}, "one-shot HSE06 against r²SCAN+rVV10": {"on_each_member's_sign": {"agree": 3, "disagree": 0}, "on_each_pair's_order": {"agree": 2, "disagree": 0, "too_close_to_tell": 1}, "mean_difference": -0.137, "mean_absolute_difference_as_percent_of_the_mean_size": 57.4, "mean_absolute_difference_in_changes_between_members_as_percent_of_their_mean_size": 52.6}}}, {"quantity": "the change in the top's vacuum level over the bottom's, with the dopants in the top layer, in eV", "methods_and_checks": ["Single points, in VASP unless another code is named, on r²SCAN+rVV10 structures that the learned potential PET-MAD searched, at 0 K with static nuclei. One-shot HSE06 is HSE06's energy and levels on r²SCAN+rVV10's orbitals, without self-consistency. Each member is in the lowest form that was found to keep its phase and its dopants' depth, and their sites in those needn't be alike. It hasn't been checked against measurements. A search with twice the effort, from another seed, found a lower form, by over 0.05 eV a cell, in 3 of 35 of the dopants' depths that keep their phase. The largest gain was 1.05 eV a cell, or 70% of their mean solution energy. A doped film often has several nearly tied forms, and which is lowest can change the vacuum's step by 1 eV, or as much as its whole size."], "members": [{"member": "HfO2", "note": "Its record lists doubts.", "r²SCAN+rVV10": -0.39, "r²SCAN": -0.39, "PBEsol": -0.39, "LDA": -0.4}, {"member": "ZrO2", "note": "Its record lists doubts.", "r²SCAN+rVV10": -0.2, "r²SCAN": -0.2, "PBEsol": -0.2, "LDA": -0.2}, {"member": "Hf0.5Zr0.5O2", "note": "Its record lists doubts.", "r²SCAN+rVV10": -0.36, "r²SCAN": -0.36, "PBEsol": -0.35, "LDA": -0.36}], "agreement": {"margin": 0.05, "all methods": {"on_each_member's_sign": {"agree": 3, "disagree": 0}, "on_each_pair's_order": {"agree": 2, "disagree": 0, "too_close_to_tell": 1}}, "r²SCAN against r²SCAN+rVV10": {"on_each_member's_sign": {"agree": 3, "disagree": 0}, "on_each_pair's_order": {"agree": 2, "disagree": 0, "too_close_to_tell": 1}, "mean_difference": 0.0, "mean_absolute_difference_as_percent_of_the_mean_size": 0.0, "mean_absolute_difference_in_changes_between_members_as_percent_of_their_mean_size": 0.0}, "PBEsol against r²SCAN+rVV10": {"on_each_member's_sign": {"agree": 3, "disagree": 0}, "on_each_pair's_order": {"agree": 2, "disagree": 0, "too_close_to_tell": 1}, "mean_difference": 0.00333, "mean_absolute_difference_as_percent_of_the_mean_size": 1.1, "mean_absolute_difference_in_changes_between_members_as_percent_of_their_mean_size": 5.3}, "LDA against r²SCAN+rVV10": {"on_each_member's_sign": {"agree": 3, "disagree": 0}, "on_each_pair's_order": {"agree": 2, "disagree": 0, "too_close_to_tell": 1}, "mean_difference": -0.00333, "mean_absolute_difference_as_percent_of_the_mean_size": 1.1, "mean_absolute_difference_in_changes_between_members_as_percent_of_their_mean_size": 5.3}}}]}